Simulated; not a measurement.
{"formula": "Li2WO3(TeO3)", "space_group": "P2_1/c", "property": "an insulator's quasiparticle gap, as photoemission measures it", "method": {"name": "G₀W₀, starting from the crystal as relaxed in r²SCAN", "program": "dft", "settings": {"start": "r²SCAN"}, "as_run": ["G₀W₀ from r²SCAN, by the DFT code, on the structure that r²SCAN relaxed in the DFT code, with the screening's full dependence on frequency and without spin–orbit coupling or phonons."], "by_quantity": ["band gap, least direct gap: G₀W₀ from r²SCAN"], "in_general": "One step of many-body perturbation theory corrects a starting functional's band edges for screened exchange and correlation. Excitons, phonons and spin–orbit coupling, which usually lower absorption edges, are left out. Started from r²SCAN it averaged 0.1 eV above 24 simple solids' measured gaps, and started from HSE06 0.3, scattering by 0.2. From r²SCAN, shallow filled d levels left gaps too narrow, by 1.4 eV in CuCl and 0.5 in ZnO, probably partly because our basis is incomplete. The DFT code calculates the quasiparticle levels. Our own scripts extrapolate them in plane waves and k-points, interpolate the corrections onto the crystal's denser bands, and for heavy atoms may estimate spin–orbit coupling from its effect in r²SCAN."}, "notes": ["G₀W₀ from r²SCAN, by the DFT code, on the structure that r²SCAN relaxed in the DFT code, with the screening's full dependence on frequency and without spin–orbit coupling or phonons."], "caution": "Some of these results are doubtful; see the notes after them.", "values": {"band_gap_by_G₀W₀_from_r²SCAN_in_eV": 5.79, "least_direct_gap_by_G₀W₀_from_r²SCAN_in_eV": 5.8, "excess_of_the_least_direct_gap_over_the_band_gap_by_G₀W₀_from_r²SCAN_in_eV": 0}, "structure": {"cell": {"a": 5.39, "b": 12.977, "c": 8.507, "beta": 124.83}, "sites": [["Li", "4e", 0.0423, 0.0674, 0.2391], ["Li", "4e", 0.262, 0.1449, 0.0192], ["W", "4e", 0.4756, 0.0926, 0.7567], ["Te", "4e", 0.1805, 0.7041, 0.932], ["O", "4e", 0.1582, 0.0564, 0.7629], ["O", "4e", 0.1928, 0.6924, 0.7092], ["O", "4e", 0.2214, 0.2486, 0.6917], ["O", "4e", 0.3058, 0.0211, 0.1622], ["O", "4e", 0.314, 0.0928, 0.5087], ["O", "4e", 0.3299, 0.6569, 0.4678]], "relaxed_in": "r²SCAN", "starting_structure": "a measured one from the Crystallography Open Database"}, "notes_on_the_results": {"notes": ["Band gap by G₀W₀: 5.79 eV, direct, at Γ. Other k-points, in another valley or along a flat band, lie so near an edge in energy that whether the gap is direct is too close to tell. Taken at face value, the conduction band is about as high at the zone-boundary point k = (0, 0.5, 0.5) as at Γ. In r²SCAN the conduction-band bottom is at a point near k = (0.02, 0.06, −0.41), where G₀W₀'s band is too near its own bottom to tell which is lower. Here k is in the reciprocal axes of the conventional cell.", "In r²SCAN, G₀W₀'s two edge states lie 4.02 eV apart. With bare exact exchange in place of r²SCAN's exchange and correlation they would lie 13.0 eV apart, so screening takes back 7.2 eV. The quasiparticles' weights Z are 0.78 at the top and 0.80 at the bottom.", "Convergence: 12 k-points, with the screening and the empty bands cut off at 100 eV, give an unconverged 5.68 eV. Extrapolating the mesh, from 8 and 12 points, changes that by −0.01 eV. Extrapolating the basis, by runs with harder PAW files and cutoffs of up to 260 eV on a coarser mesh, and by a remainder that is fitted to higher cutoffs in small cells, changes it by +0.12 eV. An edge lies between the mesh's points, where the correction is interpolated. The numerical error is about ±0.06 eV, mostly from the basis.", "Spin–orbit coupling narrows r²SCAN's gap by 0.11 eV, and with its effect on each edge G₀W₀ would give about 5.67 eV."], "on_the_method": {"caveats": ["An edge lies between the mesh's points, where the correction is interpolated. The numerical error is about ±0.06 eV, mostly from the basis."], "uncertainty_of_the_calculation": {"band gap": "0.06 eV"}}}, "run_times": {"this_calculation": ["G₀W₀@r²SCAN quasiparticle energies with their ground state, 3 runs (40 atoms): from 60 s (12 k-points, 1,253 bands, 100 eV screening cutoff) to 2.7 min (2 k-points, 2,523 bands, 165 eV screening cutoff) on 16 vCPUs, summing to 5.5 min.", "G₀W₀@r²SCAN quasiparticle energies with their ground state, 2 runs (40 atoms, 2 k-points): 58 s (1,253 bands, 100 eV screening cutoff) and 78 s (1,365 bands, 105 eV screening cutoff) on 4 vCPUs.", "G₀W₀@r²SCAN quasiparticle energies with their ground state (40 atoms, 2 k-points, 4,822 bands, 260 eV screening cutoff): 3.3 min on 60 vCPUs (AMD EPYC).", "r²SCAN single point with band energies (40 atoms, 20 k-points, bands at 6 k-points): 18 s on 16 vCPUs (Intel Xeon).", "r²SCAN single point with band energies (40 atoms, 20 k-points, bands at 2 k-points): 24 s on 4 vCPUs (Intel Xeon).", "r²SCAN+SOC single point with band energies (40 atoms, 20 k-points, with a search for the band edges over many further k-points): 52 s on 16 vCPUs (AMD EPYC).", "Together these used 5.2 vCPU-hours."]}}